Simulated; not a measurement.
{"formula": "HfTaMo6", "space_group": "Amm2", "property": "orbital make-up of the electronic states", "method": {"name": "r²SCAN, with Löwdin's projections of the states", "program": "our DFT code", "known_error": "In our tests on 61 crystals, our DFT code and VASP agreed within 0.05 eV on a centre and 1 point on a share nine times in ten, but another choice of orbitals often changes a share by 10 to 60% of itself, and typically moves a centre by 0.1 eV, or by 0.3 for an early metal's d and 0.7 for a metal's p."}, "notes": ["Our DFT code projects the states on free atoms' orbitals, made orthogonal by Löwdin's method, and our own script averages over energy, so counts and shares are approximate.", "A shell's centre is the mean energy of the middle 80% of its filled states, over all its element's atoms, and its marks are the means around their 10% and 90% points. Its count includes its share of the bonds, so a formally empty shell has one too.", "Energies are from the Fermi level, and states are counted down to −17 eV. A shell may have gaps between its marks, so its centre is a mean and needn't be a level. Weight in a distant band can pull a mark far out, and the centre too.", "Densities of states are of both spins, and are converged to about 5%, except beside narrow peaks and in dips. Those at the Fermi level are averaged over about 0.1 eV, so beside a steep edge they take in its tail.", "The rest of the states lies in shells that aren't named, such as most elements' outer s, or in no orbital, as between the atoms. Most metals' empty p shells aren't projected on, so their neighbours' counts and shares take in part of that weight.", "These states are calculated without spin–orbit coupling, which would split Hf 5d and Ta 5d."], "values": {"filled_shells": {"Hf 5d": {"electrons_per_atom": 3.1, "centre_eV": -2.1, "lower_mark_eV": -4.1, "upper_mark_eV": -0.5}, "Ta 5d": {"electrons_per_atom": 3.9, "centre_eV": -2.25, "lower_mark_eV": -4.1, "upper_mark_eV": -0.7}, "Mo 4d": {"electrons_per_atom": 5.2, "centre_eV": -2.32, "lower_mark_eV": -4.1, "upper_mark_eV": -0.7}}, "states_at_the_fermi_level_per_eV_per_atom": 0.53, "mean_states_per_eV_per_atom_in_ranges_from_the_fermi_level": {"−1.5 to 0 eV": 1.13, "−0.3 to 0 eV": 0.62, "0 to 0.3 eV": 0.44, "0 to 1.5 eV": 0.58}, "shares_at_the_fermi_level_percent": {"Mo 4d": 64, "Hf 5d": 9, "Ta 5d": 8, "the rest": 19}, "states_at_the_fermi_level_per_eV_per_atom_of_its_element": {"Hf 5d": 0.36, "Ta 5d": 0.34, "Mo 4d": 0.45}}, "structure": {"cell": {"a": 4.512, "b": 6.412, "c": 9.065}, "sites": [["Hf", "2a", 0, 0, 0], ["Ta", "2b", 0.5, 0, 0.2478], ["Mo", "2a", 0, 0, 0.4977], ["Mo", "2b", 0.5, 0, 0.7495], ["Mo", "4d", 0, 0.2465, 0.7491], ["Mo", "4e", 0.5, 0.243, 0.4988]], "relaxed_in": "r²SCAN", "starting_structure": "a calculated one from the Alexandria database"}, "ground_state": {"method": "r²SCAN", "program": "our DFT code", "energy_above_hull_meV_per_atom": 63, "magnetic_order": "none"}, "notes_on_the_results": {"notes": ["Within 1.5 eV of the Fermi level the density of states, per eV and atom and averaged over about 0.1 eV, is highest (1.48) at −0.90 eV. It stays above half of that from −2.78 to −0.28 eV, which reaches beyond those 1.5 eV. Within 1.5 eV of the Fermi level it is lowest (0.40) at +0.80 eV."]}, "run_times": {"this_property": ["Our DFT code, r²SCAN single point with density of states (8 atoms, 392 k-points, 2,535-point k-mesh for the density of states): 46 s on 16 vCPUs (AMD EPYC)."]}}